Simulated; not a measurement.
{"series": "Core levels of the products of the adsorption of compounds of Al on Si₀.₅Ge₀.₅(100)-(2×1), with one Cl on each dimer atom", "what_changes": "the ligands", "about": "These values are gathered from the members' own records, and the series may have further members that aren't given here. A pair of members is compared in the methods that have both. The methods disagree on it if two put it in opposite orders, each by more than any stated margin, and it's otherwise too close to tell if one is within that margin. Signs are counted likewise. A percentage is null where the mean size is within the margin. Agreement between methods doesn't show that they're right.", "quantities": [{"quantity": "Al 2p3/2 binding energy from the clean face's vacuum level, in eV", "methods_and_checks": ["Plane-wave PAW DFT in VASP 6.6.1, as the difference of total energies with and without a core hole, corrected on a surface for the hole's periodic images. Each functional takes the same structure, which r²SCAN+rVV10 in our DFT code relaxed, mostly from a learned potential's proposal. Each element's binding energies are tied to one measured line, so the functionals' agreement on their size shows little, and it's their changes between members that test them. The runs have a frozen core, and on our test molecules r²SCAN's 2p shifts of Al, Si, P and S were on average 6 to 7% larger than all-electron PySCF's, by up to 0.6 eV, and some metals' were off by as large a share or more. A small shift whose initial- and final-state parts nearly cancel can be off by a larger one. A member with unlike atoms of an element gives the sort that its note names. Unless the quantity names an element, that atom can be of another element from one member to the next, as the one that binds comes first. Outside metals each face has its own zero, its vacuum level, so a change of binding energy between faces includes that of their potentials, and spectra wouldn't show it as it stands. Members can differ in their site and coverage, and their own records have the known errors."], "members": [{"member": "AlMe2Cl", "note": "2p3/2 of Al in CH3AlCl, bonded to C and Cl, and to 2 Cl of the surface; its sort is unchecked against measurements", "r²SCAN": 79.74, "HSE06": 79.73, "PBEsol": 79.5}, {"member": "AlMe3", "note": "2p3/2 of Al in C2H6Al, bonded to 2 C, and to 2 Cl of the surface; its sort is unchecked against measurements", "r²SCAN": 78.94, "HSE06": 78.92, "PBEsol": 78.77}, {"member": "AlMe2(OiPr)", "note": "2p3/2 of Al in C4H10AlO, bonded to O and C, and to Cl of the surface; its sort is unchecked against measurements", "r²SCAN": 79.65, "HSE06": 79.67, "PBEsol": 79.46}, {"member": "AlEt3", "note": "2p3/2 of Al in C4H10Al, bonded to 2 C, and to Cl of the surface; its sort is unchecked against measurements", "r²SCAN": 78.5, "HSE06": 78.49, "PBEsol": 78.38}], "agreement": {"margin": 0.1, "all methods": {"on_each_member's_sign": {"agree": 4, "disagree": 0}, "on_each_pair's_order": {"agree": 5, "disagree": 0, "too_close_to_tell": 1}}, "HSE06 against r²SCAN": {"on_each_member's_sign": {"agree": 4, "disagree": 0}, "on_each_pair's_order": {"agree": 5, "disagree": 0, "too_close_to_tell": 1}, "mean_difference": -0.005, "mean_absolute_difference_as_percent_of_the_mean_size": 0.0, "mean_absolute_difference_in_changes_between_members_as_percent_of_their_mean_size": 2.7}, "PBEsol against r²SCAN": {"on_each_member's_sign": {"agree": 4, "disagree": 0}, "on_each_pair's_order": {"agree": 5, "disagree": 0, "too_close_to_tell": 1}, "mean_difference": -0.18, "mean_absolute_difference_as_percent_of_the_mean_size": 0.2, "mean_absolute_difference_in_changes_between_members_as_percent_of_their_mean_size": 8.6}}}, {"quantity": "shift of the named atom's line from the free molecule's, in eV", "methods_and_checks": ["Plane-wave PAW DFT in VASP 6.6.1, as the difference of total energies with and without a core hole, corrected on a surface for the hole's periodic images. Each functional takes the same structure, which r²SCAN+rVV10 in our DFT code relaxed, mostly from a learned potential's proposal. Each element's binding energies are tied to one measured line, so the functionals' agreement on their size shows little, and it's their changes between members that test them. The runs have a frozen core, and on our test molecules r²SCAN's 2p shifts of Al, Si, P and S were on average 6 to 7% larger than all-electron PySCF's, by up to 0.6 eV, and some metals' were off by as large a share or more. A small shift whose initial- and final-state parts nearly cancel can be off by a larger one. A member with unlike atoms of an element gives the sort that its note names. Unless the quantity names an element, that atom can be of another element from one member to the next, as the one that binds comes first. Outside metals each face has its own zero, its vacuum level, so a change of binding energy between faces includes that of their potentials, and spectra wouldn't show it as it stands. Members can differ in their site and coverage, and their own records have the known errors."], "members": [{"member": "AlMe2Cl", "note": "2p3/2 of Al in CH3AlCl, bonded to C and Cl, and to 2 Cl of the surface; counted from free AlMe2Cl's Al bonded to 2 C and Cl; its sort is unchecked against measurements", "r²SCAN": -0.71, "HSE06": -0.71, "PBEsol": -0.86}, {"member": "AlMe3", "note": "2p3/2 of Al in C2H6Al, bonded to 2 C, and to 2 Cl of the surface; counted from free AlMe3's Al bonded to 3 C; its sort is unchecked against measurements", "r²SCAN": -0.4, "HSE06": -0.38, "PBEsol": -0.54}, {"member": "AlMe2(OiPr)", "note": "2p3/2 of Al in C4H10AlO, bonded to O and C, and to Cl of the surface; counted from free AlMe2(OiPr)'s Al bonded to O and 2 C; its sort is unchecked against measurements", "r²SCAN": 0.21, "HSE06": 0.24, "PBEsol": 0.09}, {"member": "AlEt3", "note": "2p3/2 of Al in C4H10Al, bonded to 2 C, and to Cl of the surface; counted from free AlEt3's Al bonded to 3 C; its sort is unchecked against measurements", "r²SCAN": -0.41, "HSE06": -0.39, "PBEsol": -0.5}], "agreement": {"margin": 0.1, "all methods": {"on_each_member's_sign": {"agree": 3, "disagree": 0, "too_close_to_tell": 1}, "on_each_pair's_order": {"agree": 5, "disagree": 0, "too_close_to_tell": 1}}, "HSE06 against r²SCAN": {"on_each_member's_sign": {"agree": 4, "disagree": 0}, "on_each_pair's_order": {"agree": 5, "disagree": 0, "too_close_to_tell": 1}, "mean_difference": 0.0175, "mean_absolute_difference_as_percent_of_the_mean_size": 4.0, "mean_absolute_difference_in_changes_between_members_as_percent_of_their_mean_size": 3.2}, "PBEsol against r²SCAN": {"on_each_member's_sign": {"agree": 3, "disagree": 0, "too_close_to_tell": 1}, "on_each_pair's_order": {"agree": 5, "disagree": 0, "too_close_to_tell": 1}, "mean_difference": -0.125, "mean_absolute_difference_as_percent_of_the_mean_size": 28.9, "mean_absolute_difference_in_changes_between_members_as_percent_of_their_mean_size": 7.2}}}, {"quantity": "C 1s binding energy from the clean face's vacuum level, in eV", "methods_and_checks": ["Plane-wave PAW DFT in VASP 6.6.1, as the difference of total energies with and without a core hole, corrected on a surface for the hole's periodic images. Each functional takes the same structure, which r²SCAN+rVV10 in our DFT code relaxed, mostly from a learned potential's proposal. Each element's binding energies are tied to one measured line, so the functionals' agreement on their size shows little, and it's their changes between members that test them. The runs have a frozen core, and on our test molecules r²SCAN's 2p shifts of Al, Si, P and S were on average 6 to 7% larger than all-electron PySCF's, by up to 0.6 eV, and some metals' were off by as large a share or more. A small shift whose initial- and final-state parts nearly cancel can be off by a larger one. A member with unlike atoms of an element gives the sort that its note names. Unless the quantity names an element, that atom can be of another element from one member to the next, as the one that binds comes first. Outside metals each face has its own zero, its vacuum level, so a change of binding energy between faces includes that of their potentials, and spectra wouldn't show it as it stands. Members can differ in their site and coverage, and their own records have the known errors."], "members": [{"member": "AlMe2Cl", "note": "1s of C in CH3, bonded to 3 H, and to Si of the surface; its sort is unchecked against measurements", "r²SCAN": 288.99, "HSE06": 289.02, "PBEsol": 288.97}, {"member": "AlMe3", "note": "1s of C in CH3, bonded to 3 H, and to Si of the surface; its sort is unchecked against measurements", "r²SCAN": 289.19, "HSE06": 289.23, "PBEsol": 289.16}, {"member": "AlMe2(OiPr)", "note": "1s of C in CH3, bonded to 3 H, and to Ge of the surface; its sort is unchecked against measurements", "r²SCAN": 289.51, "HSE06": 289.56, "PBEsol": 289.46}, {"member": "AlEt3", "note": "1s of C in C2H5, bonded to 2 H and C, and to Si of the surface; its sort is unchecked against measurements", "r²SCAN": 289.29, "HSE06": 289.35, "PBEsol": 289.3}], "agreement": {"margin": 0.1, "all methods": {"on_each_member's_sign": {"agree": 4, "disagree": 0}, "on_each_pair's_order": {"agree": 5, "disagree": 0, "too_close_to_tell": 1}}, "HSE06 against r²SCAN": {"on_each_member's_sign": {"agree": 4, "disagree": 0}, "on_each_pair's_order": {"agree": 5, "disagree": 0, "too_close_to_tell": 1}, "mean_difference": 0.045, "mean_absolute_difference_as_percent_of_the_mean_size": 0.0, "mean_absolute_difference_in_changes_between_members_as_percent_of_their_mean_size": 6.0}, "PBEsol against r²SCAN": {"on_each_member's_sign": {"agree": 4, "disagree": 0}, "on_each_pair's_order": {"agree": 5, "disagree": 0, "too_close_to_tell": 1}, "mean_difference": -0.0225, "mean_absolute_difference_as_percent_of_the_mean_size": 0.0, "mean_absolute_difference_in_changes_between_members_as_percent_of_their_mean_size": 11.4}}}, {"quantity": "shift from the substrate's own line, of a surface atom that the species has changed, in eV", "methods_and_checks": ["Plane-wave PAW DFT in VASP 6.6.1, as the difference of total energies with and without a core hole, corrected on a surface for the hole's periodic images. Each functional takes the same structure, which r²SCAN+rVV10 in our DFT code relaxed, mostly from a learned potential's proposal. Each element's binding energies are tied to one measured line, so the functionals' agreement on their size shows little, and it's their changes between members that test them. The runs have a frozen core, and on our test molecules r²SCAN's 2p shifts of Al, Si, P and S were on average 6 to 7% larger than all-electron PySCF's, by up to 0.6 eV, and some metals' were off by as large a share or more. A small shift whose initial- and final-state parts nearly cancel can be off by a larger one. A member with unlike atoms of an element gives the sort that its note names. Unless the quantity names an element, that atom can be of another element from one member to the next, as the one that binds comes first. Outside metals each face has its own zero, its vacuum level, so a change of binding energy between faces includes that of their potentials, and spectra wouldn't show it as it stands. Members can differ in their site and coverage, and their own records have the known errors."], "members": [{"member": "AlMe2Cl", "note": "2p3/2 of surface Si bonded to Si and 2 Ge, and to C of the species; its sort is unchecked against measurements", "r²SCAN": 0.02, "HSE06": 0.01, "PBEsol": 0.0}, {"member": "AlMe3", "note": "2p3/2 of surface Si bonded to Si and 2 Ge, and to C of the species; its sort is unchecked against measurements", "r²SCAN": 0.09, "HSE06": 0.08, "PBEsol": 0.07}, {"member": "AlMe2(OiPr)", "note": "3d5/2 of surface Ge bonded to 3 Si, and to C of the species; its sort is unchecked against measurements", "r²SCAN": 0.07, "HSE06": 0.08, "PBEsol": 0.07}, {"member": "AlEt3", "note": "2p3/2 of surface Si bonded to Si and 2 Ge, and to C of the species; its sort is unchecked against measurements", "r²SCAN": 0.02, "HSE06": 0.03, "PBEsol": -0.01}], "agreement": {"margin": 0.1, "all methods": {"on_each_member's_sign": {"agree": 0, "disagree": 0, "too_close_to_tell": 4}, "on_each_pair's_order": {"agree": 0, "disagree": 0, "too_close_to_tell": 6}}, "HSE06 against r²SCAN": {"on_each_member's_sign": {"agree": 0, "disagree": 0, "too_close_to_tell": 4}, "on_each_pair's_order": {"agree": 0, "disagree": 0, "too_close_to_tell": 6}, "mean_difference": 0.0, "mean_absolute_difference_as_percent_of_the_mean_size": null, "mean_absolute_difference_in_changes_between_members_as_percent_of_their_mean_size": null}, "PBEsol against r²SCAN": {"on_each_member's_sign": {"agree": 0, "disagree": 0, "too_close_to_tell": 4}, "on_each_pair's_order": {"agree": 0, "disagree": 0, "too_close_to_tell": 6}, "mean_difference": -0.0175, "mean_absolute_difference_as_percent_of_the_mean_size": null, "mean_absolute_difference_in_changes_between_members_as_percent_of_their_mean_size": null}}}]}